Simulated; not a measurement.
{"material": "amorphous SiO₂/largely crystalline HfO₂ with an oxide layer of 50% Ce and 50% Ti", "family": "dipole layers between amorphous silica and largely crystalline hafnia", "design": {"dopant": "Ti", "codopant": "Ce", "share": 50}, "added_cations_1e14_per_cm2": {"Ce": 3.63, "Ti": 3.63}, "method": "Learned potentials made this structure. NEP89 quenched the two films, and PET-MAD relaxed them, and then, with every mass set to 25 u, melted the middle of the stack at 5000 K, held it at 3200 K for 4.5 ps, cooled it to 1400 K in 9 ps and then to 100 K, and relaxed it. r²SCAN at 500 eV (PAW, Γ point, dipole correction) then relaxed it for up to 12 steps, towards 0.12 eV/Å. Atoms tagged 0 stayed where the potentials put them, and those tagged 2 moved as one body. The undoped stacks' and crystalline oxides' values were calculated beforehand in the DFT code, with the same PAW files. A threshold shift is the vacuum step of a blank, which is the same stack with a layer of HfO₂, less this stack's.", "check_against_measurements": "This method missed its check: for six elements, differences between mean shifts were 0.32 V off, where 0.25 was allowed and predicting no change gives 0.44. That supports a large change's direction, and not its size. The other quantities are unchecked. No measured shift was compared for Ce. Measured with Ti alone, in other stacks: about +0.25 V for 1 nm of its oxide (Maeng et al., Applied Physics Letters 96, 082905, 2010).", "limits": "There is no silicon channel, gate metal or fixed charge, and the layer was put at the interface by hand. The potentials have no explicit long-range electrostatics. PET-MAD's energies favour large dipoles more than r²SCAN's do, so it probably exaggerates differences between layers. The slab's free faces can set its gap. The melt's height is fixed by an assumed volume for each oxide, which the added thickness mostly repeats.", "note": "This is one small glass. Its step scatters from glass to glass by 0.6 to 1.2 V, depending on the layer, so only the mean of many is a prediction. A state's shares are as the DFT code divides it among the atoms, and another division would give other shares.", "zero_of_the_shifts": "The blank only adds HfO₂ to HfO₂, which should shift nothing, yet its vacuum step lies 0.26 ± 0.05 V from that of the stack with no layer, for an unknown cause. So the zero of these shifts is unsure by about that much, and those from the blank were mostly more negative than the measured ones.", "threshold_shift_of_all_cells_V": {"mean": -0.348, "standard_error": 0.055, "cells": 124, "mean_from_the_stack_with_no_layer": -0.085}, "r2SCAN": {"vacuum_step_hafnia_less_silica_eV": -1.58, "slab_gap_eV": 1.8, "highest_filled_state_shares": {"Si": 0.02, "O": 0.91, "Hf": 0.01, "Ti": 0.01, "Ce": 0.05}, "lowest_empty_state_shares": {"Si": 0.0, "O": 0.04, "Hf": 0.0, "Ti": 0.0, "Ce": 0.96}, "threshold_shift_V": -0.252, "largest_force_left_eV_per_angstrom": 0.114, "dopants": {"Ce": {"effective_coordination_number": 4.77, "oxygen_bond_angstrom": 2.218, "share_of_its_oxygens_on_Si": 0.53, "share_of_its_oxygens_on_Hf": 0.18}, "Ti": {"effective_coordination_number": 4.62, "oxygen_bond_angstrom": 1.89, "share_of_its_oxygens_on_Si": 0.26, "share_of_its_oxygens_on_Hf": 0.47}}, "Si_O_Si_bridges": 41, "oxygens_on_one_Si": 14, "O_O_bonds": 0}, "structure_from_the_learned_potentials": {"cell_angstrom": [10.5, 10.5, 29.0], "elements": "Si O O O O Si O Si O O O O O O O O Si O O O O Si Si O Si Si Si Si O O O O O O O O O Si O O O Si Si O O O Si O Si Si Si Si O O Si O O O O O O O Si Si O O Si Si O Si O O Hf O O O Hf O O Hf O Hf Hf Hf O O O Hf Hf Hf O O O O O O O O O O O Hf O Hf Hf O O O Hf Hf O Hf O Hf O O O O O Hf Hf O O O O O Hf O O O O Hf Hf O Hf O O O O O O O Hf Hf Ti O Ce O O O Ce O Ce O O O O O O O O Ce O O Ti O Ti Ti", "tags": "111110011001101000000000011101110111111111001001100110110110101100000001212111111121211212121212122122221121111111212222212221112212211122221222111111111111111111111111", "positions_angstrom": [[2.798, 0.831, 10.834], [4.499, 4.644, 11.046], [6.198, 8.912, 13.4], [2.678, 0.43, 12.414], [4.176, 0.097, 10.324], [8.188, 0.898, 6.704], [1.486, 5.811, 5.056], [3.261, 3.732, 11.635], [8.603, 4.99, 14.129], [5.612, 6.841, 7.052], [10.018, 4.666, 8.315], [8.635, 1.908, 11.311], [6.558, 3.187, 10.444], [2.063, 1.444, 7.675], [6.195, 1.067, 12.059], [3.98, 1.221, 5.727], [5.26, 0.381, 6.298], [0.76, 6.857, 7.371], [5.217, 0.581, 7.898], [10.128, 4.132, 5.808], [8.543, 2.496, 7.031], [6.962, 6.324, 7.85], [1.515, 7.2, 5.965], [6.756, 0.891, 5.892], [4.861, 9.972, 9.006], [0.704, 5.27, 11.004], [10.14, 2.37, 10.912], [7.778, 8.803, 13.69], [9.312, 0.175, 5.73], [1.967, 4.772, 11.951], [10.346, 6.614, 11.324], [7.055, 3.261, 13.064], [3.102, 7.544, 6.178], [0.388, 9.05, 12.08], [3.459, 3.019, 13.075], [8.556, 10.182, 13.984], [6.308, 9.418, 9.611], [7.254, 4.875, 13.233], [1.745, 0.049, 9.872], [10.452, 1.695, 9.404], [6.367, 5.538, 9.174], [7.126, 2.318, 11.712], [1.259, 4.335, 5.769], [4.125, 8.691, 8.313], [1.528, 5.652, 9.651], [7.865, 5.227, 6.985], [2.407, 1.551, 6.045], [9.015, 8.876, 10.151], [6.656, 6.713, 15.404], [0.943, 5.465, 8.192], [9.067, 4.085, 7.064], [7.812, 9.14, 9.053], [7.016, 5.433, 11.71], [0.387, 9.993, 7.594], [9.704, 8.131, 11.46], [3.387, 8.072, 18.452], [1.448, 0.438, 5.349], [0.615, 2.015, 12.153], [0.598, 8.31, 14.818], [7.754, 7.709, 8.283], [10.196, 4.015, 10.847], [8.077, 10.421, 8.05], [6.08, 4.734, 10.556], [3.796, 3.884, 16.513], [0.643, 8.482, 5.412], [5.111, 9.277, 5.973], [0.287, 9.986, 5.971], [4.492, 8.036, 6.856], [2.027, 2.975, 5.311], [0.948, 0.635, 8.596], [1.867, 4.512, 7.272], [8.5, 7.964, 12.52], [8.433, 9.722, 22.406], [3.766, 0.671, 15.146], [4.552, 9.716, 23.892], [6.051, 2.494, 19.767], [9.973, 0.99, 19.79], [8.804, 7.769, 18.259], [7.949, 2.944, 16.601], [9.944, 7.911, 16.385], [1.231, 4.433, 18.449], [4.89, 7.956, 19.823], [0.598, 0.961, 23.503], [2.148, 9.743, 18.701], [7.318, 0.974, 22.123], [8.704, 2.827, 20.245], [8.731, 6.216, 20.295], [5.849, 0.968, 23.517], [4.906, 4.392, 19.799], [3.19, 6.207, 22.412], [6.016, 9.702, 20.087], [1.743, 9.709, 23.93], [3.467, 6.096, 20.193], [4.552, 6.21, 23.894], [5.957, 6.189, 20.098], [1.744, 6.206, 23.931], [3.761, 4.663, 18.012], [6.997, 6.222, 23.944], [1.747, 2.707, 23.93], [6.431, 4.405, 18.467], [4.602, 4.466, 21.929], [0.6, 7.959, 23.508], [4.598, 0.964, 21.931], [0.599, 4.459, 23.506], [2.077, 2.556, 18.546], [0.763, 6.368, 19.911], [4.555, 2.718, 23.886], [8.433, 1.13, 18.424], [7.429, 6.174, 18.632], [10.084, 7.99, 19.826], [6.363, 0.811, 15.147], [4.89, 0.857, 19.746], [5.066, 2.892, 16.64], [10.217, 4.499, 19.847], [9.845, 0.973, 21.919], [0.677, 2.636, 20.067], [9.849, 7.967, 21.924], [4.602, 7.958, 21.934], [9.802, 9.722, 23.877], [5.849, 4.469, 23.519], [8.435, 6.222, 22.412], [3.436, 0.863, 18.245], [7.32, 7.97, 22.126], [6.998, 2.72, 23.939], [6.995, 9.72, 23.936], [8.692, 9.675, 20.169], [2.254, 6.246, 18.47], [6.322, 7.919, 18.322], [2.071, 0.959, 22.115], [9.804, 6.217, 23.885], [0.867, 0.911, 18.214], [8.433, 2.723, 22.408], [3.188, 9.71, 22.413], [0.722, 9.72, 20.119], [7.49, 9.621, 18.454], [0.795, 8.249, 17.976], [9.847, 4.47, 21.923], [2.076, 7.957, 22.122], [7.32, 4.476, 22.128], [2.072, 4.458, 22.117], [3.462, 2.756, 20.136], [9.806, 2.718, 23.879], [5.851, 7.966, 23.521], [3.188, 2.71, 22.408], [7.661, 2.963, 18.559], [10.021, 5.942, 16.301], [4.864, 0.055, 13.332], [8.805, 9.715, 16.723], [3.051, 8.715, 13.713], [10.152, 3.027, 15.258], [8.754, 1.082, 15.592], [3.843, 4.801, 15.222], [1.661, 2.266, 14.097], [5.928, 0.339, 17.859], [3.433, 9.765, 20.31], [6.22, 5.795, 14.108], [7.37, 5.828, 16.541], [2.449, 2.952, 16.514], [7.891, 7.799, 15.037], [2.271, 6.575, 16.489], [8.914, 4.478, 18.32], [3.418, 6.877, 14.893], [5.27, 7.433, 15.799], [0.796, 0.458, 14.608], [9.069, 4.451, 15.846], [2.938, 2.465, 10.61], [5.08, 1.111, 16.343], [1.338, 9.449, 13.591]]}, "structure_after_r2SCAN": {"cell_angstrom": [10.5, 10.5, 29.0], "elements": "Si O O O O Si O Si O O O O O O O O Si O O O O Si Si O Si Si Si Si O O O O O O O O O Si O O O Si Si O O O Si O Si Si Si Si O O Si O O O O O O O Si Si O O Si Si O Si O O Hf O O O Hf O O Hf O Hf Hf Hf O O O Hf Hf Hf O O O O O O O O O O O Hf O Hf Hf O O O Hf Hf O Hf O Hf O O O O O Hf Hf O O O O O Hf O O O O Hf Hf O Hf O O O O O O O Hf Hf Ti O Ce O O O Ce O Ce O O O O O O O O Ce O O Ti O Ti Ti", "tags": "111110011001101000000000011101110111111111001001100110110110101100000001212111111121211212121212122122221121111111212222212221112212211122221222111111111111111111111111", "positions_angstrom": [[2.775, 0.828, 10.788], [4.524, 4.609, 10.989], [6.249, 8.753, 13.155], [2.654, 0.405, 12.355], [4.163, 0.079, 10.328], [8.188, 0.898, 6.704], [1.486, 5.811, 5.056], [3.296, 3.688, 11.565], [8.654, 4.768, 13.922], [5.612, 6.841, 7.052], [10.018, 4.666, 8.315], [8.635, 1.929, 11.235], [6.504, 3.088, 10.281], [2.063, 1.444, 7.675], [6.246, 0.92, 11.854], [3.98, 1.221, 5.727], [5.26, 0.381, 6.298], [0.76, 6.857, 7.371], [5.217, 0.581, 7.898], [10.128, 4.132, 5.808], [8.543, 2.496, 7.031], [6.962, 6.324, 7.85], [1.515, 7.2, 5.965], [6.756, 0.891, 5.892], [4.861, 9.972, 9.006], [0.774, 5.235, 10.964], [10.144, 2.371, 10.862], [7.82, 8.673, 13.487], [9.312, 0.175, 5.73], [2.024, 4.74, 11.936], [10.45, 6.605, 11.2], [6.916, 3.161, 12.914], [3.102, 7.544, 6.178], [0.435, 9.036, 11.923], [3.527, 2.922, 12.964], [8.597, 10.061, 13.722], [6.306, 9.411, 9.606], [7.288, 4.746, 13.062], [1.736, 0.022, 9.852], [10.46, 1.706, 9.367], [6.325, 5.507, 9.109], [7.087, 2.24, 11.558], [1.259, 4.335, 5.769], [4.125, 8.691, 8.313], [1.62, 5.573, 9.619], [7.865, 5.227, 6.985], [2.407, 1.551, 6.045], [9.045, 8.894, 10.088], [6.699, 6.627, 15.195], [0.943, 5.465, 8.192], [9.067, 4.085, 7.064], [7.809, 9.142, 9.035], [7.118, 5.3, 11.537], [0.387, 9.993, 7.594], [9.764, 8.09, 11.332], [3.492, 7.905, 18.124], [1.448, 0.438, 5.349], [0.616, 1.981, 12.087], [0.718, 8.153, 14.557], [7.754, 7.709, 8.283], [10.238, 4.009, 10.825], [8.077, 10.421, 8.05], [6.089, 4.65, 10.447], [3.955, 3.748, 16.219], [0.643, 8.482, 5.412], [5.111, 9.277, 5.973], [0.287, 9.986, 5.971], [4.492, 8.036, 6.856], [2.027, 2.975, 5.311], [0.948, 0.635, 8.596], [1.867, 4.512, 7.272], [8.574, 7.8, 12.374], [8.547, 9.553, 22.073], [3.806, 0.5, 14.929], [4.666, 9.546, 23.559], [6.165, 2.308, 19.453], [10.099, 0.82, 19.46], [8.91, 7.606, 17.959], [7.969, 2.771, 16.325], [10.032, 7.768, 16.096], [1.345, 4.26, 18.124], [4.993, 7.793, 19.496], [0.712, 0.792, 23.17], [2.264, 9.577, 18.369], [7.432, 0.804, 21.789], [8.815, 2.682, 19.912], [8.862, 6.031, 19.967], [5.964, 0.799, 23.183], [5.01, 4.245, 19.494], [3.304, 6.037, 22.078], [6.139, 9.537, 19.793], [1.857, 9.539, 23.597], [3.58, 5.934, 19.864], [4.666, 6.041, 23.56], [6.068, 6.04, 19.803], [1.859, 6.036, 23.597], [3.89, 4.53, 17.699], [7.112, 6.053, 23.611], [1.862, 2.538, 23.596], [6.55, 4.248, 18.206], [4.716, 4.296, 21.595], [0.714, 7.79, 23.174], [4.712, 0.794, 21.598], [0.714, 4.289, 23.173], [2.191, 2.394, 18.246], [0.878, 6.205, 19.568], [4.669, 2.548, 23.552], [8.551, 0.965, 18.114], [7.532, 6.019, 18.349], [10.212, 7.827, 19.504], [6.426, 0.623, 14.897], [5.005, 0.676, 19.432], [5.188, 2.718, 16.375], [10.33, 4.339, 19.506], [9.959, 0.804, 21.586], [0.791, 2.471, 19.749], [9.964, 7.798, 21.59], [4.717, 7.789, 21.601], [9.917, 9.553, 23.544], [5.963, 4.299, 23.185], [8.55, 6.052, 22.078], [3.554, 0.703, 17.916], [7.434, 7.801, 21.793], [7.112, 2.55, 23.605], [7.109, 9.55, 23.602], [8.818, 9.511, 19.848], [2.362, 6.085, 18.126], [6.431, 7.76, 18.018], [2.186, 0.789, 21.782], [9.918, 6.047, 23.552], [0.982, 0.756, 17.892], [8.548, 2.553, 22.074], [3.302, 9.54, 22.08], [0.85, 9.558, 19.795], [7.601, 9.449, 18.161], [0.906, 8.092, 17.653], [9.961, 4.301, 21.589], [2.19, 7.788, 21.788], [7.434, 4.306, 21.794], [2.186, 4.289, 21.783], [3.577, 2.594, 19.81], [9.92, 2.549, 23.546], [5.965, 7.796, 23.187], [3.302, 2.541, 22.075], [7.739, 2.778, 18.274], [10.099, 5.807, 16.019], [4.895, -0.124, 13.098], [8.931, 9.572, 16.446], [3.146, 8.612, 13.44], [10.231, 2.882, 15.115], [8.822, 0.951, 15.336], [4.045, 4.677, 14.946], [1.731, 2.147, 13.999], [6.046, 0.164, 17.572], [3.552, 9.6, 19.972], [6.29, 5.739, 13.883], [7.415, 5.684, 16.282], [2.587, 2.836, 16.207], [7.942, 7.704, 14.854], [2.366, 6.385, 16.149], [9.029, 4.302, 17.956], [3.527, 6.712, 14.54], [5.316, 7.365, 15.551], [0.824, 0.318, 14.476], [9.13, 4.306, 15.667], [2.919, 2.448, 10.526], [5.147, 0.93, 16.088], [1.423, 9.373, 13.407]]}, "run_times": ["melt and quench of 2 cells with the learned potential PET-MAD, 64 runs (168 atoms): 2,435 to 5,540 s each on 4 vCPUs (AMD EPYC, Intel Xeon).", "r²SCAN relaxation, 128 runs (168 atoms): 388 to 6,854 s each on 16 vCPUs (AMD EPYC, Intel Xeon).", "HSE06 single point, 3 runs (168 atoms): 588 to 840 s each on 16 vCPUs (AMD EPYC)."]}